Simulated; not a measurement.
{"material": "amorphous SiO₂/largely crystalline HfO₂ with an oxide layer of 75% Lu and 25% Ba", "family": "dipole layers between amorphous silica and largely crystalline hafnia", "design": {"dopant": "Lu", "codopant": "Ba", "share": 25}, "added_cations_1e14_per_cm2": {"Ba": 1.81, "Lu": 5.44}, "method": "Learned potentials made this structure. NEP89 quenched the two films, and PET-MAD relaxed them, and then, with every mass set to 25 u, melted the middle of the stack at 5000 K, held it at 3200 K for 4.5 ps, cooled it to 1400 K in 9 ps and then to 100 K, and relaxed it. r²SCAN at 500 eV (PAW, Γ point, dipole correction) then relaxed it for up to 12 steps, towards 0.12 eV/Å. Atoms tagged 0 stayed where the potentials put them, and those tagged 2 moved as one body. The undoped stacks' and crystalline oxides' values were calculated beforehand in the DFT code, with the same PAW files. A threshold shift is the vacuum step of a blank, which is the same stack with a layer of HfO₂, less this stack's.", "check_against_measurements": "This method missed its check: for six elements, differences between mean shifts were 0.32 V off, where 0.25 was allowed and predicting no change gives 0.44. That supports a large change's direction, and not its size. The other quantities are unchecked. No measured shift was compared for Ba. No measured shift was compared for Lu.", "limits": "There is no silicon channel, gate metal or fixed charge, and the layer was put at the interface by hand. The potentials have no explicit long-range electrostatics. PET-MAD's energies favour large dipoles more than r²SCAN's do, so it probably exaggerates differences between layers. The slab's free faces can set its gap. The melt's height is fixed by an assumed volume for each oxide, which the added thickness mostly repeats.", "note": "This is one small glass. Its step scatters from glass to glass by 0.6 to 1.2 V, depending on the layer, so only the mean of many is a prediction. A state's shares are as the DFT code divides it among the atoms, and another division would give other shares.", "zero_of_the_shifts": "The blank only adds HfO₂ to HfO₂, which should shift nothing, yet its vacuum step lies 0.26 ± 0.05 V from that of the stack with no layer, for an unknown cause. So the zero of these shifts is unsure by about that much, and those from the blank were mostly more negative than the measured ones.", "threshold_shift_of_all_cells_V": {"mean": -0.548, "standard_error": 0.073, "cells": 128, "mean_from_the_stack_with_no_layer": -0.284}, "r2SCAN": {"vacuum_step_hafnia_less_silica_eV": 0.435, "slab_gap_eV": 3.578, "highest_filled_state_shares": {"O": 0.89, "Si": 0.0, "Hf": 0.02, "Lu": 0.08, "Ba": 0.0}, "lowest_empty_state_shares": {"O": 0.69, "Si": 0.19, "Hf": 0.01, "Lu": 0.01, "Ba": 0.1}, "threshold_shift_V": -1.526, "largest_force_left_eV_per_angstrom": 0.065, "dopants": {"Ba": {"effective_coordination_number": 4.09, "oxygen_bond_angstrom": 2.587, "share_of_its_oxygens_on_Si": 0.78, "share_of_its_oxygens_on_Hf": 0.22}, "Lu": {"effective_coordination_number": 5.02, "oxygen_bond_angstrom": 2.177, "share_of_its_oxygens_on_Si": 0.36, "share_of_its_oxygens_on_Hf": 0.68}}, "Si_O_Si_bridges": 42, "oxygens_on_one_Si": 12, "O_O_bonds": 0}, "structure_from_the_learned_potentials": {"cell_angstrom": [10.5, 10.5, 29.0], "elements": "O O O Si O O Si Si O O O O O O Si O O Si Si O O O Si O O Si Si Si Si O O O Si Si O O O O O O O O O Si O Si O O O O O O Si Si Si O Si O Si O Si O O Si O Si Si O O O O O O O Hf Hf O O O Hf O O O Hf O Hf Hf O O O O Hf O Hf O O Hf O Hf O Hf O O Hf O Hf O O O O O O Hf O O O O Hf Hf Hf O O O O O Hf O Hf O O O Hf Hf Hf O O Hf O Hf O O O O O Lu Lu Ba O O O O O Lu Lu O O Lu O Lu O O Ba O", "tags": "0101010001001100011110011111000000101000011100110011001110000000111100112121111221111222211111112111122221221222211122112221111212112112212211211111111111111111111", "positions_angstrom": [[1.491, 1.993, 8.651], [3.79, 2.688, 10.303], [9.067, 2.102, 5.145], [6.931, 5.413, 12.387], [9.126, 8.83, 7.303], [0.38, 6.18, 11.384], [10.117, 4.784, 8.027], [3.852, 3.66, 6.314], [1.049, 8.034, 7.37], [2.694, 5.98, 12.106], [8.272, 7.332, 5.303], [5.706, 0.946, 7.872], [7.41, 2.205, 9.65], [9.808, 7.663, 9.537], [5.2, 6.271, 6.929], [8.322, 10.027, 5.108], [3.523, 3.583, 7.874], [0.692, 0.938, 9.559], [1.502, 0.399, 12.498], [7.709, 4.81, 13.686], [7.338, 8.895, 12.024], [2.605, 4.09, 5.402], [10.39, 8.672, 8.305], [0.475, 10.032, 8.845], [6.248, 2.436, 14.05], [8.66, 2.07, 10.789], [7.114, 10.308, 11.34], [7.423, 3.432, 14.54], [1.323, 4.971, 5.776], [8.034, 4.657, 5.499], [4.728, 7.453, 5.923], [4.507, 6.543, 8.376], [7.152, 0.854, 8.623], [3.943, 8.838, 6.219], [1.947, 4.455, 9.918], [4.949, 4.838, 6.224], [9.69, 4.94, 9.562], [9.481, 3.463, 7.323], [6.614, 1.457, 5.426], [8.233, 0.871, 7.404], [0.058, 4.29, 5.037], [7.255, 10.155, 9.671], [1.461, 0.741, 10.922], [1.928, 5.906, 10.697], [1.112, 4.947, 7.405], [1.286, 8.006, 5.757], [9.775, 1.632, 9.752], [4.442, 8.37, 10.302], [4.82, 10.1, 5.792], [6.773, 6.34, 7.19], [1.062, 9.45, 12.895], [8.119, 6.098, 11.313], [9.26, 3.594, 5.706], [5.319, 1.043, 6.282], [2.657, 3.103, 9.246], [0.365, 1.447, 13.286], [3.666, 7.817, 9.066], [9.29, 6.03, 7.388], [9.034, 8.709, 5.678], [0.013, 8.662, 5.029], [8.076, 6.075, 6.306], [2.578, 8.879, 5.368], [1.52, 6.485, 5.28], [8.101, 0.973, 5.781], [5.639, 0.324, 11.771], [9.976, 2.83, 13.281], [9.502, 6.326, 10.464], [8.872, 2.649, 14.451], [3.565, 8.89, 7.798], [4.25, 2.17, 5.886], [2.296, 7.065, 9.612], [8.253, 0.883, 11.791], [6.996, 5.396, 23.265], [0.464, 1.901, 21.236], [4.284, 5.633, 23.365], [4.528, 9.008, 19.761], [1.092, 1.823, 18.263], [0.747, 8.458, 17.64], [8.325, 2.22, 18.217], [4.401, 1.73, 23.404], [8.308, 0.281, 23.407], [5.816, 6.342, 16.001], [7.546, 4.055, 20.188], [9.896, 8.79, 19.751], [6.117, 10.379, 19.857], [7.066, 7.323, 22.578], [1.502, 3.589, 21.795], [5.362, 7.346, 23.797], [0.082, 3.513, 23.384], [4.13, 1.002, 15.468], [5.298, 7.296, 19.038], [1.656, 3.938, 18.074], [0.616, 5.096, 16.88], [1.597, 6.848, 16.636], [8.499, 1.298, 20.999], [2.974, 3.141, 16.692], [9.658, 9.103, 23.2], [0.328, 7.055, 20.128], [3.941, 5.734, 19.597], [2.687, 5.726, 14.892], [1.571, 10.322, 17.866], [8.124, 8.081, 23.971], [8.411, 6.206, 21.433], [9.274, 5.132, 22.958], [5.791, 1.979, 21.971], [4.872, 2.763, 15.877], [2.815, 2.139, 22.322], [4.994, 5.42, 21.55], [9.338, 10.392, 18.54], [2.43, 5.045, 22.802], [3.079, 0.022, 23.564], [8.583, 9.036, 21.489], [6.486, 3.901, 21.816], [8.082, 5.365, 17.981], [3.565, 9.906, 21.276], [5.818, 1.957, 17.508], [10.357, 6.792, 23.444], [4.274, 8.96, 23.034], [1.257, 5.822, 13.609], [4.482, 6.707, 14.75], [4.731, 3.68, 23.879], [5.592, 0.04, 23.524], [8.119, 3.32, 22.863], [8.556, 7.602, 18.952], [3.349, 7.791, 16.183], [9.263, 5.637, 19.647], [6.459, 9.242, 16.962], [9.485, 1.825, 22.741], [2.714, 5.803, 18.037], [0.306, 0.375, 23.351], [3.191, 7.384, 20.576], [9.869, 1.792, 19.358], [6.928, 0.14, 21.898], [6.963, 3.711, 18.151], [1.01, 10.209, 19.946], [2.977, 7.373, 23.26], [1.788, 0.243, 21.831], [0.565, 3.95, 13.685], [1.394, 6.85, 22.052], [5.899, 8.794, 21.631], [1.383, 0.279, 15.954], [0.097, 5.07, 21.449], [0.936, 8.819, 22.167], [4.682, 8.608, 14.177], [6.85, 7.161, 17.634], [4.667, 2.272, 12.463], [5.797, 4.215, 9.34], [2.888, 1.034, 13.015], [2.492, 4.19, 20.07], [5.803, 6.497, 12.867], [10.306, 3.861, 19.201], [6.183, 4.163, 11.674], [4.517, 9.574, 16.129], [5.281, 8.545, 12.193], [3.514, 9.857, 18.196], [9.277, 3.169, 11.816], [2.219, 2.006, 14.916], [5.241, 4.496, 18.704], [7.147, 0.387, 18.138], [6.857, 3.788, 16.016], [0.451, 7.122, 14.822], [9.947, 9.481, 14.737], [3.823, 3.297, 14.133]]}, "structure_after_r2SCAN": {"cell_angstrom": [10.5, 10.5, 29.0], "elements": "O O O Si O O Si Si O O O O O O Si O O Si Si O O O Si O O Si Si Si Si O O O Si Si O O O O O O O O O Si O Si O O O O O O Si Si Si O Si O Si O Si O O Si O Si Si O O O O O O O Hf Hf O O O Hf O O O Hf O Hf Hf O O O O Hf O Hf O O Hf O Hf O Hf O O Hf O Hf O O O O O O Hf O O O O Hf Hf Hf O O O O O Hf O Hf O O O Hf Hf Hf O O Hf O Hf O O O O O Lu Lu Ba O O O O O Lu Lu O O Lu O Lu O O Ba O", "tags": "0101010001001100011110011111000000101000011100110011001110000000111100112121111221111222211111112111122221221222211122112221111212112112212211211111111111111111111", "positions_angstrom": [[1.491, 1.993, 8.651], [3.859, 2.643, 10.251], [9.067, 2.102, 5.145], [7.067, 5.316, 12.323], [9.126, 8.83, 7.303], [0.464, 6.17, 11.37], [10.117, 4.784, 8.027], [3.852, 3.66, 6.314], [1.049, 8.034, 7.37], [2.842, 5.981, 12.017], [8.272, 7.332, 5.303], [5.706, 0.946, 7.872], [7.398, 2.16, 9.685], [9.849, 7.657, 9.531], [5.2, 6.271, 6.929], [8.322, 10.027, 5.108], [3.523, 3.583, 7.874], [0.683, 0.935, 9.537], [1.639, 0.315, 12.451], [7.894, 4.744, 13.595], [7.461, 8.721, 11.835], [2.605, 4.09, 5.402], [10.39, 8.672, 8.305], [0.488, 10.035, 8.809], [6.54, 2.326, 13.908], [8.711, 2.0, 10.776], [7.252, 10.171, 11.247], [7.655, 3.356, 14.443], [1.323, 4.971, 5.776], [8.034, 4.657, 5.499], [4.728, 7.453, 5.923], [4.507, 6.543, 8.376], [7.152, 0.854, 8.623], [3.943, 8.838, 6.219], [2.001, 4.43, 9.915], [4.949, 4.838, 6.224], [9.758, 4.933, 9.564], [9.481, 3.463, 7.323], [6.614, 1.457, 5.426], [8.233, 0.871, 7.404], [0.058, 4.29, 5.037], [7.324, 10.092, 9.575], [1.424, 0.732, 10.906], [1.984, 5.892, 10.666], [1.112, 4.947, 7.405], [1.286, 8.006, 5.757], [9.761, 1.636, 9.645], [4.427, 8.385, 10.274], [4.82, 10.1, 5.792], [6.773, 6.34, 7.19], [1.244, 9.355, 12.843], [8.196, 6.044, 11.265], [9.26, 3.594, 5.706], [5.319, 1.043, 6.282], [2.682, 3.07, 9.247], [0.554, 1.354, 13.305], [3.655, 7.814, 9.053], [9.29, 6.03, 7.388], [9.034, 8.709, 5.678], [0.013, 8.662, 5.029], [8.076, 6.075, 6.306], [2.578, 8.879, 5.368], [1.52, 6.485, 5.28], [8.101, 0.973, 5.781], [5.796, 0.199, 11.715], [10.195, 2.75, 13.239], [9.586, 6.319, 10.466], [9.122, 2.625, 14.437], [3.565, 8.89, 7.798], [4.25, 2.17, 5.886], [2.291, 7.048, 9.561], [8.394, 0.734, 11.709], [7.472, 5.201, 23.092], [0.936, 1.708, 21.066], [4.759, 5.438, 23.192], [5.028, 8.816, 19.622], [1.572, 1.674, 18.169], [1.188, 8.358, 17.595], [8.769, 2.045, 18.021], [4.876, 1.535, 23.231], [8.783, 0.086, 23.234], [6.17, 6.213, 15.855], [8.006, 3.856, 20.011], [10.39, 8.593, 19.546], [6.607, 10.182, 19.672], [7.541, 7.128, 22.405], [1.977, 3.394, 21.623], [5.838, 7.151, 23.625], [0.557, 3.318, 23.211], [4.432, 0.865, 15.31], [5.795, 7.102, 18.849], [2.064, 3.802, 18.017], [0.916, 5.079, 17.005], [1.982, 6.733, 16.619], [8.965, 1.11, 20.822], [3.309, 3.005, 16.582], [10.134, 8.908, 23.027], [0.803, 6.858, 19.939], [4.441, 5.558, 19.421], [2.964, 5.604, 14.854], [2.079, 10.206, 17.781], [8.6, 7.886, 23.798], [8.886, 6.011, 21.261], [9.75, 4.938, 22.786], [6.267, 1.785, 21.798], [5.178, 2.612, 15.824], [3.29, 1.945, 22.15], [5.47, 5.225, 21.377], [9.804, 10.223, 18.346], [2.905, 4.851, 22.629], [3.554, -0.173, 23.391], [9.059, 8.842, 21.316], [6.961, 3.707, 21.644], [8.476, 5.171, 17.816], [4.042, 9.731, 21.093], [6.24, 1.689, 17.292], [10.833, 6.598, 23.271], [4.749, 8.765, 22.861], [1.525, 5.742, 13.602], [4.761, 6.616, 14.72], [5.207, 3.485, 23.706], [6.067, -0.154, 23.352], [8.594, 3.125, 22.69], [9.051, 7.421, 18.727], [3.711, 7.731, 16.116], [9.732, 5.45, 19.46], [7.006, 9.082, 16.703], [9.961, 1.63, 22.568], [3.212, 5.631, 17.86], [0.782, 0.18, 23.179], [3.691, 7.209, 20.406], [10.298, 1.607, 19.209], [7.403, -0.055, 21.726], [7.391, 3.515, 18.011], [1.468, 10.038, 19.785], [3.453, 7.178, 23.087], [2.263, 0.049, 21.658], [0.779, 3.896, 13.551], [1.869, 6.656, 21.88], [6.374, 8.599, 21.458], [1.736, 0.132, 15.878], [0.572, 4.886, 21.276], [1.411, 8.624, 21.994], [5.024, 8.518, 14.128], [7.331, 7.002, 17.428], [4.883, 2.171, 12.397], [5.807, 4.211, 9.327], [3.058, 0.947, 12.875], [2.94, 4.049, 19.906], [5.919, 6.376, 12.772], [10.73, 3.646, 19.1], [6.338, 4.05, 11.614], [4.987, 9.492, 16.034], [5.393, 8.451, 12.118], [4.016, 9.716, 18.074], [9.41, 3.042, 11.804], [2.519, 1.855, 14.839], [5.628, 4.188, 18.574], [7.633, 0.189, 17.953], [7.094, 3.702, 15.909], [0.753, 7.017, 14.843], [10.27, 9.368, 14.879], [4.099, 3.18, 14.056]]}, "run_times": ["melt and quench of 2 cells with the learned potential PET-MAD, 64 runs (163 atoms): 1,997 to 6,034 s each on 4 vCPUs (AMD EPYC, Intel Xeon).", "r²SCAN relaxation, 128 runs (163 atoms): 150 to 2,032 s each on 16 vCPUs (AMD EPYC, Intel Xeon).", "HSE06 single point, 4 runs (163 atoms): 460 to 1,134 s each on 16 vCPUs (AMD EPYC, Intel Xeon)."]}